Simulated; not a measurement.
{"step": "NH3* → NH2* + H*", "covered_by": "acac*, 3 in the cell, or 1.7 a nm²", "abbreviations": {"acac": "acetylacetonate, C5H7O2"}, "face": "Mo(110)", "about": "Part of a network of reactions for the thermal atomic layer deposition of Mo on itself. The slab was cut from the crystal at rev-vdW-DF2's lattice (a = 3.149 Å), and is 6.7 Å thick, with its lowest 50% of atoms held. In rev-vdW-DF2's tests of this slab with Cl, CO and an adatom, a finer k-mesh than the energies' moved an energy of adsorption by up to 0.03 eV (1.5%), a wider cell (where the site was the same) by 0.02 eV (0.8%), and more held layers by 0.02 eV (0.9%), where the percentages are of those energies' mean size. ", "method": "Plane-wave PAW DFT in our DFT code. rev-vdW-DF2 made the structures and vibrations, from starts that learned potentials proposed, and r²SCAN+rVV10, optB88-vdW and RPBE are single points on those structures. optB88-vdW is close kin to rev-vdW-DF2, so their agreement shows little. RPBE has no dispersion, so it binds large fragments too weakly, to the slab and to each other. A star marks what is adsorbed. Energies are electronic, with no zero-point energy unless they say so. PET-MAD ran with D3 dispersion. The slab is Mo100, with its lowest 50 atoms held, in a cell of 1.75 nm² by 25 Å, with a dipole correction. Its k-mesh is 2×2 shifted for structures and 3×3 for energies, which are extrapolated from a Gaussian smearing of 0.2 eV. Each energy had a search for lower electronic states. rev-vdW-DF2's also tested for a magnet, and the other methods have spin only where it found one. In a bond or a structure the slab's atoms are marked (s) and the layer's (l), and z is from the slab's highest atom under the layer alone. Atoms count as bonded within 1.22 times the sum of their covalent radii plus 0.1 Å, and hollows of different stacking aren't told apart. Wavenumbers are with the slab held still, so by the reduced mass the stretch of a bond to one of its atoms is too low, by up to about half where that atom is much the lighter. The layer is held still too, so the stretch of a heavy atom's bond to one of its light atoms can be several times too low. The layer's copies are spectators, and whatever the equation names is added to them. Every structure has that same count, which stay whole on the slab but are arranged anew, and its energy is taken against the layer alone, as its own search arranged it, which needn't be the lowest way. What is added can squeeze the spectators into the rest of a small cell, which can cost more than on a wide face at this coverage. Only a metal atom that is added, bare or in a complex, may bond to spectators, and not if one of its ligands is their like. Any other bond to one counts as another species, and so as another step. Whether such a layer would form, or last at a process's temperature, isn't tested here. Each reactant and product is at its lowest found, in a cell of its own with the whole layer.", "the_layer_alone_in_rev-vdW-DF2": {"copies_by_their_bonds": {"C to 1 Mo (×2); C to 2 Mo; O to 2 Mo (×2)": 2, "C to 1 Mo (×3); O to 2 Mo; O to 3 Mo": 1}}, "search": "The learned potential PET-MAD began 18 scans and 40 guesses with the bonds half made, tried tops in 64 further arrangements of the spectators, and refined the lowest. DFT tried 3 of its lowest paths, and a lower one may exist. Moves between sites, of the spectators too, are taken to be faster than the step.", "known_errors": ["Against 15 barriers of small molecules on Ru, Rh, Ir and NiAl, derived from measurements (three are those of functionals that match molecular beams, one of them RPBE), the mean absolute error was 0.41 eV (46% of the mean size) in rev-vdW-DF2, 0.50 (55%) in r²SCAN+rVV10, 0.35 (39%) in optB88-vdW and 0.16 (18%) in RPBE. On average rev-vdW-DF2 put the 7 from the gas 0.56 eV (77%) too low, the 5 splittings on the surface 0.29 eV (31%) too low and the 3 recombinations 0.28 eV (22%) too high. In rev-vdW-DF2, 29 differences between them of over 0.2 eV (0.87 on average) were 58% off, and 86% had the right sign. So rev-vdW-DF2 missed our pass mark (0.2 eV and 25%, with differences under 50% off and 85% right in sign). RPBE met it. Trends between faces are barely tested. No measured case had a halogen, a precursor or a large ligand, or was on Mo or a silicide.", "That check is of clean faces. Among spectators only two values were checked, water's binding among O on Ru and CO's barrier to burning among O on Rh (with 0.44 of a layer, against the measured 0.5), and the mean absolute error was 0.18 eV (20% of the mean size) in rev-vdW-DF2, 0.33 (37%) in r²SCAN+rVV10, 0.18 (21%) in optB88-vdW and 0.27 (30%) in RPBE. These are too few for a pass.", "A lower arrangement may exist. A fragment that is no step's reactant has seldom had such a start.", "Of 161 random states and tops on covered faces, a search twice as long from another seed found one lower by over 0.1 eV for 29 (18%), by 1.12 eV at most, and only a higher one for 25. It found one for 1 of the 2 that had none.", "In 14 random cases with no spin in the narrower cells, VASP's r²SCAN+rVV10 gave the saddles' heights over their two ends within 0.008 eV of this program's on average (1.0% of their mean size), and 0.04 eV at worst."], "outcome": "The top is a saddle that was converged on DFT's forces, with a negative curvature along its mode. DFT relaxations from its two sides gave the structures before and after it. Those could stop at 0.05 eV/Å, so either may be a shelf and no true minimum.", "top_above_the_reactants_eV": {"covered": {"rev-vdW-DF2": 0.75, "r²SCAN+rVV10": 0.77, "optB88-vdW": 0.83, "RPBE": 0.92, "range": "0.17 eV, 21% of their mean size (0.08 eV without RPBE)"}, "clean": {"rev-vdW-DF2": 0.76, "r²SCAN+rVV10": 0.78, "optB88-vdW": 0.82, "RPBE": 0.92}}, "top_above_the_free_molecule_eV": {"covered": {"rev-vdW-DF2": -0.24, "r²SCAN+rVV10": -0.35, "optB88-vdW": -0.1, "RPBE": 0.55, "range": "0.90 eV, 290% of their mean size (0.25 eV without RPBE)", "signs": "differ, but only by RPBE's"}, "clean": {"rev-vdW-DF2": -0.35, "r²SCAN+rVV10": -0.44, "optB88-vdW": -0.3, "RPBE": 0.26}}, "top_above_the_products_eV": {"covered": {"rev-vdW-DF2": 1.76, "r²SCAN+rVV10": 1.85, "optB88-vdW": 1.88, "RPBE": 1.84, "range": "0.12 eV, 7% of their mean size (0.12 eV without RPBE)"}, "clean": {"rev-vdW-DF2": 1.59, "r²SCAN+rVV10": 1.68, "optB88-vdW": 1.64, "RPBE": 1.57}}, "reaction_energy_eV": {"covered": {"rev-vdW-DF2": -1.01, "r²SCAN+rVV10": -1.07, "optB88-vdW": -1.05, "RPBE": -0.93, "range": "0.14 eV, 14% of their mean size (0.06 eV without RPBE)", "signs": "agree"}, "clean": {"rev-vdW-DF2": -0.83, "r²SCAN+rVV10": -0.9, "optB88-vdW": -0.82, "RPBE": -0.65}}, "rise_of_the_top_from_the_clean_face_eV": {"rev-vdW-DF2": 0.12, "r²SCAN+rVV10": 0.08, "optB88-vdW": 0.21, "RPBE": 0.29, "range": "0.21 eV, 120% of their mean size (0.13 eV without RPBE)", "signs": "agree"}, "rates": {"about": "By transition-state theory, at kT/h over the highest in free energy of the top and the two sides, with no tunnelling, diffusion or count of equivalent paths. Where two fragments meet, a constant is per site, and is to be multiplied by both coverages. The adsorbate's atoms vibrate harmonically on a rigid slab, with imaginary modes and those under 50 cm⁻¹ raised to that, which understates the entropy of what is loosely bound. They leave out the layer's own vibrations and the entropy of its arrangements.", "°C": [200, 300, 400], "forward": {"rev-vdW-DF2_zero_point_change_to_the_top_eV": -0.19, "rev-vdW-DF2_prefactor_over_the_top_at_300_°C_per_s": "2.3e+12", "log10_rate_constant_per_s": {"rev-vdW-DF2": [6.3, 7.4, 8.1], "r²SCAN+rVV10": [6.1, 7.2, 8.0], "optB88-vdW": [5.5, 6.7, 7.6], "RPBE": [4.5, 5.9, 6.9], "range": [1.8, 1.5, 1.2], "range_without_RPBE": [0.8, 0.7, 0.5]}}, "backward": {"rev-vdW-DF2_zero_point_change_to_the_top_eV": -0.03, "rev-vdW-DF2_prefactor_over_the_top_at_300_°C_per_s": "1.4e+13", "log10_rate_constant_per_s": {"rev-vdW-DF2": [-5.3, -2.0, 0.3], "r²SCAN+rVV10": [-6.2, -2.8, -0.4], "optB88-vdW": [-6.6, -3.1, -0.7], "RPBE": [-6.2, -2.8, -0.4], "range": [1.3, 1.1, 1.0], "range_without_RPBE": [1.3, 1.1, 1.0]}}, "from_the_gas": {"about": "Of an ideal gas that is trapped at every collision, and then either leaves or takes this step, on 15 sites a nm². It assumes a free way to where the path begins, which may be a ready hole in the layer, so the real chance may be orders of magnitude lower.", "collisions_per_site_and_s_at_10_Pa": [20000.0, 18000.0, 16000.0], "log10_chance_per_collision_if_the_way_in_is_free": {"rev-vdW-DF2": [-0.3, -0.6, -0.9], "r²SCAN+rVV10": [0.0, -0.1, -0.3], "optB88-vdW": [-1.5, -1.8, -1.9], "RPBE": [-8.3, -7.4, -6.7], "range": [8.3, 7.3, 6.4], "range_without_RPBE": [1.5, 1.7, 1.6]}}}, "in_rev-vdW-DF2": {"apart": {"NH3*": "N to 1 Mo", "H*": "H to 3 Mo", "NH2*": "N to 2 Mo"}, "along_the_path": {"before": {"eV_against_the_top_on_the_structures_mesh": -0.76, "parting_N1–H3_Å": 1.02, "bonded": "N to 1 Mo"}, "top": {"eV_against_the_top_on_the_structures_mesh": 0.0, "parting_N1–H3_Å": 1.37, "bonded": "N to 2 Mo; H to 1 Mo"}, "after": {"eV_against_the_top_on_the_structures_mesh": -1.59, "parting_N1–H3_Å": 2.64, "bonded": "N to 2 Mo; H to 3 Mo"}}, "at_the_top": {"bonds_to_the_slab_Å": {"N1–Mo(s)": [2.24, 2.33], "H3–Mo(s)": [1.89]}, "own_bonds_Å": {"N1–H2": 1.03, "N1–H4": 1.03}, "bader_charge_e": -0.31, "bader_charges_e": {"N1": -1.11, "H2": 0.41, "H3": 0.03, "H4": 0.38}, "work_function_eV": {"the_layer_alone": 3.88, "with_it": 3.72}, "wavenumbers_cm-1": "1293i 195 227 390 461 598 869 994 1429 1569 3233 3379", "to_the_nearest_spectators_Å": ["H2–O(l) 2.08", "H2–H(l) 3.26", "H3–H(l) 4.36"], "structure_Å": "N1 0.00 0.00 1.75; H2 -0.24 0.85 2.27; H3 -1.05 -0.83 1.48; H4 0.37 -0.71 2.39; Mo(s) -1.37 0.08 -0.14; Mo(s) 1.36 0.05 -0.03; O(l) -0.87 2.72 1.59; H(l) -3.37 1.60 2.83; H(l) -1.43 -4.76 3.33"}}, "notes": ["Some of the clean face's values are from a cell of another width."], "doubts": ["The barrier to getting through the layer from the gas has no estimate here, and may be what limits this step."], "run_times": ["a search for a fragment's layers with the learned potential PET-MAD (212 atoms): 4,289 s on 16 vCPUs (AMD EPYC).", "anneals by molecular dynamics, and relaxations with a learned potential, and not DFT (142 atoms): 137 s on one shared H100.", "relaxations with a learned potential, and not DFT (142 atoms): 2 s on one shared H100.", "rev-vdW-DF2 relaxation of a slab in our DFT code, 5 runs (142 atoms): 402 to 521 s each on 16 vCPUs (AMD EPYC, Intel Xeon).", "a run of our DFT code that needed more memory, 2 runs (142 to 146 atoms): 266 to 286 s each on 16 vCPUs (AMD EPYC).", "rev-vdW-DF2 single point on a slab in our DFT code, with a search for lower electronic states, 2 runs (142 to 146 atoms): 252 to 374 s each on 32 vCPUs (AMD EPYC).", "a search for a fragment's poses with the learned potential PET-MAD (104 atoms): 131 s on 16 vCPUs (Intel Xeon).", "a search for a step's saddles with the learned potential PET-MAD, 2 runs (104 to 146 atoms): 1,687 to 1,697 s each on 16 vCPUs (AMD EPYC).", "a search for a fragment's poses among spectators with the learned potential PET-MAD (146 atoms): 420 s on 16 vCPUs (AMD EPYC).", "rev-vdW-DF2 search for a saddle and its ends in our DFT code, with the learned potential PET-MAD choosing the steps (146 atoms): 11,048 s on 16 vCPUs (Intel Xeon).", "rev-vdW-DF2 single point on a slab in our DFT code, with a search for lower electronic states, 2 runs (142 atoms): 791 to 836 s each on 16 vCPUs (AMD EPYC, Intel Xeon).", "r²SCAN+rVV10 single point on a slab in our DFT code, with a search for lower electronic states, 2 runs (142 to 146 atoms): 429 to 506 s each on 16 vCPUs (AMD EPYC, Intel Xeon).", "optB88-vdW single point on a slab in our DFT code, with a search for lower electronic states, 2 runs (142 to 146 atoms): 150 to 398 s each on 16 vCPUs (AMD EPYC, Intel Xeon).", "RPBE single point on a slab in our DFT code, with a search for lower electronic states, 2 runs (142 to 146 atoms): 248 to 359 s each on 16 vCPUs (Intel Xeon).", "rev-vdW-DF2 force constants of an adsorbate by finite differences in our DFT code (146 atoms): 1,078 s on 16 vCPUs (AMD EPYC)."]}